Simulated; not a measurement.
{"reaction": "[SnF₂(OH)₂(H₂O)₂] + 2 e⁻ ⇌ [SnF₂(OH)₂]²⁻ + 2 H₂O", "what": "Reduction of Sn(IV) with 2 × fluoride, at a net charge of 0, to Sn(II), with no proton", "ligand": {"name": "fluoride", "as_a_neutral_molecule": "HF", "SMILES_without_its_movable_protons,_and_with_its_donors_numbered": "[F-:1]"}, "about": "An equilibrium in water at 25 °C and infinite dilution, of the sort that decides what wet etches, cleans and polishes dissolve and keep in solution. A complex here has one central atom, and is given in its lowest form found, with whatever number of bound waters that has. Ions and ligands are crossed to fill series, so many of these species would really precipitate, polymerise or react further, or form too slowly to be seen, and none of that is considered.", "series": ["Reduction of M(IV) with 2 × fluoride, at a net charge of 0, to M(II), with no proton", "Reduction of Sn(IV) with 2 × L, at a net charge of 0, to Sn(II), with no proton", "Reduction of Sn(IV) with n × fluoride, at a net charge of 0, to Sn(II), with no proton", "Reduction of Sn(IV) with 2 × fluoride, at a net charge of q, to Sn(II), with no proton"], "method": {"solvent": "There are two models of the water, both inside a continuum. The fuller one gives each solute 12 explicit outer waters, beyond any that are bound to its centre. The other has no outer waters. The continuum has no hydrogen bonds, and hydrates small or highly charged ions too weakly, so without outer waters a reaction that neutralises charge is often too favourable by many powers of ten.", "structures": "The learned potential OrbMol-v2, with a cheap continuum and corrections from DFT, searched the number of bound waters, the donors, the protons' places, the shape and the conformation. The lowest forms were then relaxed in B3LYP-D4 by PySCF, in C-PCM water with SMD's radii, with def2-SVP on H to F, def2-TZVP on heavier atoms (less the main groups' f functions), and diffuse functions on N, chalcogens and halogens. They were ranked by their free energy in ωB97M-V, the main method, less 8 kJ/mol for each bound water, which is our estimate of its gain from outer waters. The lowest was given outer waters, as were any close second and any likely form with one or two more bound waters, which may last only among outer ones. The lowest of those was then taken, by that method and the potential's vibrations, or by DFT's own where those were in doubt. It's used in every method. The model with no outer waters uses the form from which that cluster was begun, which needn't be its own lowest. Except under its clusters, a species is described below as it is with no outer waters.", "outer_waters": "The learned potential searched about 250 arrangements of the outer waters on that form, and B3LYP-D4 relaxed the whole of the likeliest cluster in which the solute keeps its protons and ligands. Its vibrations are from one-sided differences of DFT's forces, less the potential's estimate of their anharmonic error. A solute X has the chemical potential of X(H₂O)₁₂, less that of (H₂O)₁₂ at a twelfth of the liquid's concentration. One minimum so stands for the liquid's many arrangements. Bound waters may come off as it relaxes, which leaves more than 12 outer ones, and those further ones are subtracted at water's own chemical potential. The solute's conformation isn't searched again among the waters, so it may keep an inner hydrogen bond that they would really open. A free ligand, or an ion with only water's ligands, usually has the mean of two or three independent searches. Any CCSD(T) value with outer waters is ωB97M-V's, plus what CCSD(T) changes in the reaction without them, in which each proton is for this counted as H₃O⁺ less H₂O. There is none if a species has another form among the waters.", "free_energies": "All methods share the terms for nuclear motion: a rigid rotor with B3LYP-D4's unscaled harmonic vibrations, from differences of its forces, with Grimme's free-rotor entropy for modes under about 100 cm⁻¹. Small imaginary wavenumbers, which waters' nearly free turns often give, count as real. The terms include the spin's multiplicity and the symmetry number, which for a complex and its clusters is that of its donors on the nearest ideal polyhedron, halved if it's chiral and its ligand isn't. A linear complex has the whole molecule's, if that is larger. Other forms, conformers and orbital degeneracy aren't counted. Solutes are at 1 mol/L, and water is the pure liquid.", "energies": "Final energies are single points by PySCF, in the def2-TZVPD basis with density fitting, in SMD's continuum of water at 25 °C, with SMD18's radii for Br and I and at least 2 Å for each metal. Elements past Kr have def2's scalar-relativistic core potentials, and there is no other relativity, no spin–orbit coupling and no counterpoise correction. The second continuum is C-PCM, with 1.2 times the van der Waals radii (1.32 Å for H, and at least 2.4 Å for metals) and no surface tensions. The values in a vacuum are on the same structures. There most ions with two or more negative charges don't bind their last electrons, which only the basis holds in. CCSD(T) is a composite estimate of its basis limit in a vacuum, with ωB97M-V's solvation energy added: Hartree–Fock in quadruple zeta, MP2's correlation extrapolated from triple and quadruple zeta (both by PySCF), and Psi4's DLPNO-CCSD(T) less its local MP2 in triple zeta, with its normal cut-offs, but for a tight one on pairs and looser ones on triples. The bases are jun-cc-pV(n+d)Z for H, B to F and Al to Cl, cc-pwCVnZ for the d block, and aug-cc-pwCVnZ less its highest diffuse shell for the heavier p block, with core potentials from Cu on. The d block's outer cores and the heavier p block's d shells are correlated, and other cores are frozen. On 14 small reactions of ours, the local approximation was 0.014 eV (0.6% of their mean size) from canonical CCSD(T) on average, and at most 0.04 eV (3%), and bound every complex a little too weakly.", "water": "With outer waters, a water molecule's chemical potential is the step from (H₂O)₁₂ to (H₂O)₁₃, by the means of about 16 searches of each. Without them, it's that of one molecule in the continuum, at 55.34 mol/L.", "protons": "With outer waters, the proton's chemical potential is calculated, as the step from (H₂O)₁₂ to H⁺(H₂O)₁₂. Without them it isn't calculated: its hydration free energy is −1112.5 kJ/mol, which Tissandier and colleagues derived from measurements (as given by Kelly, Cramer and Truhlar, J. Phys. Chem. B 111, 408).", "electrons": "The electron is at the standard hydrogen electrode, with H₂ gas at 1 bar calculated in the same method.", "properties": "Charges, spins and Wiberg's bond orders are of ωB97M-V's orbitals in SMD, in intrinsic atomic orbitals that are built on the free atoms' Hartree–Fock orbitals. The frontier levels are that calculation's too, where the lowest empty one is often a diffuse state, and the dipole is about the centre of mass.", "tests": "Of 464 species that were searched again with twice the starts, 13 came out over 14 kJ/mol lower with outer waters, which is 2.5 powers of ten in a constant, and 13 as much higher. The largest fall was 25 kJ/mol. Of 925 searches of outer waters on ions that had several, 1 ended over 25 kJ/mol above their middle one, or the lower of two. Such a stray is left out, but wouldn't be noticed in a complex with a ligand, which nearly always has only one. In 189 reactions with no outer waters, ωB97M-V/def2-QZVPPD was 2.9 kJ/mol from the main method on average (4.2% of their free energies' mean size). In 189 reactions with no outer waters, ωB97M-V by Psi4 was 0.9 kJ/mol from the main method on average (1.3% of their free energies' mean size).", "runs": "The runs below include those on rival forms, whose warnings needn't apply to the forms that are used."}, "results": [{"model": "with 12 outer waters", "equation": "[SnF₂(OH)₂(H₂O)₂] + 2 e⁻ ⇌ [SnF₂(OH)₂]²⁻ + 2 H₂O", "known_error": "Against 76 potentials that were measured, or follow from measured constants, ωB97M-V's values with 12 outer waters were 0.20 V off on average (34% of their mean size), with a mean error of +0.12. The other methods' average misses were: PBE0-D3(BJ) 0.19, r²SCAN-D4 0.31, CCSD(T) 0.08 (on 12). Between like-charged cases that differ only in the ion or the ligand, the 104 changes were off by 35% of their measured mean size, and 96% of the 83 of 0.2 V or more had the right sign. Within one oxidation state, the 46 changes were off by 14% of their measured mean size, and 100% of the 35 of 0.2 V or more had the right sign. The check of ωB97M-V, whose marks were 0.3 V, 50% and 85%, was passed. For the 2 with this case's charges, the mean error was −0.18. For the 4 with this ion, the mean error was −0.08. Too few have this ligand to give an error for those.", "scatter": "Independent searches of one solute's outer waters scatter by about 6 kJ/mol, which here is a standard deviation of about 0.04 in the value.", "standard potential against the hydrogen electrode, in V": {"ωB97M-V": -0.38, "PBE0-D3(BJ)": -0.24, "r²SCAN-D4": -0.36, "CCSD(T)": -0.49}, "agreement": "The 4 methods agree in sign, and span 0.25, or 66% of ωB97M-V's value. They share the structures and the model of the water, whose errors aren't in that spread."}, {"model": "with no outer waters", "equation": "[SnF₂(OH)₂(H₂O)₂] + 2 e⁻ ⇌ [SnF₂(OH)₂]²⁻ + 2 H₂O", "known_error": "Against 76 potentials that were measured, or follow from measured constants, ωB97M-V's values with no outer waters were 0.47 V off on average (83% of their mean size), with a mean error of +0.43. The other methods' average misses were: PBE0-D3(BJ) 0.36, r²SCAN-D4 0.27, LC-ωPBE-D3(BJ) 0.44, CCSD(T) 0.29 (on 12). Between like-charged cases that differ only in the ion or the ligand, the 104 changes were off by 29% of their measured mean size, and 99% of the 83 of 0.2 V or more had the right sign. Within one oxidation state, the 46 changes were off by 18% of their measured mean size, and 100% of the 35 of 0.2 V or more had the right sign. The check of ωB97M-V, whose marks were 0.3 V, 50% and 85%, was missed. For the 2 with this case's charges, the mean error was −0.12. For the 4 with this ion, the mean error was +0.70. Too few have this ligand to give an error for those.", "standard potential against the hydrogen electrode, in V": {"ωB97M-V": -0.33, "PBE0-D3(BJ)": -0.44, "r²SCAN-D4": -0.52, "LC-ωPBE-D3(BJ)": -0.57, "CCSD(T)": -0.54}, "agreement": "The 5 methods agree in sign, and span 0.24, or 73% of ωB97M-V's value. They share the structures and the model of the water, whose errors aren't in that spread.", "in_another_continuum": {"ωB97M-V in C-PCM": -0.38}}], "free_energy's_parts_kJ_per_mol, with H₂ as the reductant": {"ωB97M-V energy in a vacuum": 3158.7, "ωB97M-V SMD solvation": -767.9, "the protons' cited hydration": -2225.1, "B3LYP-D4 nuclear motion, with spin and symmetry": -101.3, "total with no outer waters": 64.5, "ωB97M-V change to the model with outer waters": 9.8, "total with 12 outer waters": 74.3}, "species": [{"species": "[SnF₂(OH)₂(H₂O)₂]", "spin": "singlet", "coordination_number": 6, "shape": "octahedral", "opposite_each_other": ["F and H₂O", "F and OH", "H₂O and OH"], "bonds_to_the_centre": [{"donor": "F", "B3LYP-D4_lengths_Å": [1.992, 1.993], "ωB97M-V_bond_orders": [0.49, 0.48]}, {"donor": "OH", "B3LYP-D4_lengths_Å": [2.006, 2.006], "ωB97M-V_bond_orders": [0.62, 0.64]}, {"donor": "H₂O", "B3LYP-D4_lengths_Å": [2.236, 2.246], "ωB97M-V_bond_orders": [0.3, 0.29]}], "ωB97M-V_charges_e": {"Sn": 2.06, "F, on average": -0.67, "OH, on average": -0.56, "H₂O, on average": 0.2}, "most_positive_proton": {"on": "O", "ωB97M-V_charge_e": 0.448, "B3LYP-D4_bond_length_Å": 0.974}, "ωB97M-V_levels_eV": {"highest filled": -11.124, "lowest empty": 0.122}, "ωB97M-V_dipole_D": 14.44, "ωB97M-V_SMD_solvation_energy_kJ_per_mol": -186.8, "CCSD_T1_diagnostic": 0.0142, "B3LYP-D4_zero_point_energy_kJ_per_mol": 206.9, "symmetry_number": 0.5, "searched": {"relaxations by the learned potential": 264, "constitutions ranked by DFT": 12, "forms that DFT began to relax": 8}, "B3LYP-D4_harmonic_wavenumbers_cm⁻¹": "88 106 114 118 126 150 158 174 180 189 193 204 206 302 322 466 475 506 525 566 576 678 692 863 890 1568 1570 3713 3720 3779 3786 3788 3793", "B3LYP-D4_atoms_Å": "Sn 0.000 0.000 0.000; F -1.141 -1.576 0.433; F 0.444 0.271 1.923; O 1.672 -1.039 -0.390; O -0.810 -0.391 -2.058; O 0.477 1.840 -0.639; O -1.940 1.028 0.425; H -2.113 1.835 -0.092; H -1.640 -0.898 -2.108; H 1.401 1.858 -0.936; H 1.683 -1.351 -1.309; H -2.737 0.474 0.351; H -0.942 0.406 -2.603", "its_clusters_with_outer_waters": [{"hydrogen_bonds_given_to_the_outer_waters": 6, "hydrogen_bonds_taken_from_them": 5, "ωB97M-V_charge_on_them_e": 0.19, "B3LYP-D4_bonds_to_the_centre_Å": {"F": [2.028, 2.031], "OH": [2.021, 2.027], "H₂O": [2.143, 2.16]}, "ωB97M-V_chemical_potential_less_that_with_no_outer_waters_kJ_per_mol": -32.8}], "the_first_cluster's_B3LYP-D4_atoms_Å": "Sn 0.000 0.000 0.000; F -0.636 -1.612 1.059; F 0.850 0.680 1.711; O 1.631 -1.052 -0.565; O -1.187 -0.825 -1.605; O 0.353 1.694 -1.056; O -1.808 0.912 0.700; H -2.327 1.416 -0.010; H -2.109 -1.202 -1.333; H 1.309 1.724 -1.273; H 2.306 -0.430 -0.907; H -2.473 0.283 1.120; H -1.345 -0.144 -2.308; O -3.181 -2.255 3.760; H -3.434 -3.176 3.592; H -2.192 -2.264 3.817; O -1.373 1.454 -3.065; H -1.130 1.695 -3.971; H -0.611 1.704 -2.474; O -0.407 -4.163 0.052; H 0.181 -3.963 -0.716; H -0.503 -3.292 0.488; O -3.461 -1.772 -0.926; H -3.347 -2.759 -0.875; H -3.612 -1.468 -0.002; O 3.316 1.760 1.442; H 3.274 2.695 1.694; H 2.413 1.408 1.616; O -3.686 -0.694 1.628; H -3.517 -1.281 2.417; H -4.502 -0.210 1.824; O 3.165 1.275 -1.248; H 3.921 1.564 -1.780; H 3.366 1.532 -0.314; O -3.018 -5.342 -3.485; H -2.693 -6.252 -3.569; H -2.419 -4.821 -4.043; O -3.172 2.189 -1.143; H -4.039 1.770 -1.258; H -2.672 1.988 -1.969; O -2.996 -4.439 -0.833; H -2.976 -4.770 -1.758; H -2.049 -4.408 -0.545; O 1.284 -3.307 -1.977; H 1.427 -2.434 -1.517; H 0.777 -3.088 -2.773; O -0.457 -2.049 3.718; H 0.045 -2.866 3.857; H -0.410 -1.881 2.751"}, {"species": "[SnF₂(OH)₂]²⁻", "spin": "singlet", "coordination_number": 4, "shape": "seesaw", "opposite_each_other": ["F and F"], "bonds_to_the_centre": [{"donor": "F", "B3LYP-D4_lengths_Å": [2.233, 2.3], "ωB97M-V_bond_orders": [0.33, 0.29]}, {"donor": "OH", "B3LYP-D4_lengths_Å": [2.143, 2.144], "ωB97M-V_bond_orders": [0.54, 0.54]}], "ωB97M-V_charges_e": {"Sn": 0.98, "F, on average": -0.81, "OH, on average": -0.69}, "most_positive_proton": {"on": "O", "ωB97M-V_charge_e": 0.357, "B3LYP-D4_bond_length_Å": 0.97}, "ωB97M-V_levels_eV": {"highest filled": -7.802, "lowest empty": 1.152}, "ωB97M-V_dipole_D": 6.06, "ωB97M-V_SMD_solvation_energy_kJ_per_mol": -893.1, "CCSD_T1_diagnostic": 0.0186, "B3LYP-D4_zero_point_energy_kJ_per_mol": 68.8, "symmetry_number": 2, "searched": {"relaxations by the learned potential": 264, "constitutions ranked by DFT": 10, "forms that DFT began to relax": 7}, "B3LYP-D4_harmonic_wavenumbers_cm⁻¹": "95 101 145 173 192 216 260 276 290 378 414 700 710 3778 3780", "B3LYP-D4_atoms_Å": "Sn 0.000 0.000 0.000; F -1.486 0.959 -1.471; F 1.286 -0.066 1.824; O -1.471 0.701 1.393; O 0.942 1.907 -0.260; H 0.431 2.342 -0.962; H -2.195 1.036 0.840", "its_clusters_with_outer_waters": [{"hydrogen_bonds_given_to_the_outer_waters": 2, "hydrogen_bonds_taken_from_them": 7, "ωB97M-V_charge_on_them_e": -0.58, "B3LYP-D4_bonds_to_the_centre_Å": {"F": [2.308, 2.419], "OH": [2.127, 2.128]}, "ωB97M-V_chemical_potential_less_that_with_no_outer_waters_kJ_per_mol": -55.2}], "the_first_cluster's_B3LYP-D4_atoms_Å": "Sn 0.000 0.000 0.000; F -1.279 0.599 -1.825; F 1.299 0.235 2.027; O -1.162 1.444 1.047; O 1.412 1.449 -0.658; H 1.650 1.363 -1.597; H -2.003 1.598 0.577; O -3.459 1.776 -0.852; H -2.688 1.366 -1.312; H -3.332 2.746 -0.940; O 1.135 4.025 -0.319; H 1.232 3.026 -0.447; H 0.692 4.096 0.560; O -3.014 4.542 -0.964; H -2.169 4.600 -1.497; H -3.667 5.065 -1.454; O 1.725 2.378 3.497; H 1.505 2.134 4.408; H 1.568 1.554 2.965; O 3.752 -0.344 1.188; H 3.775 0.047 0.302; H 2.841 -0.135 1.513; O 2.349 2.178 -3.397; H 2.927 1.996 -4.153; H 2.626 3.064 -3.055; O -2.342 5.489 1.609; H -2.603 5.185 0.712; H -1.590 4.905 1.851; O -0.688 4.611 -2.282; H -0.632 3.789 -2.832; H -0.033 4.449 -1.556; O 2.975 4.618 -2.253; H 2.352 4.560 -1.490; H 2.638 5.349 -2.794; O -0.244 3.700 2.037; H 0.435 3.386 2.675; H -0.619 2.844 1.656; O 0.231 -1.407 3.805; H 0.653 -0.816 3.132; H 0.773 -2.209 3.803; O -0.422 2.254 -3.683; H 0.559 2.193 -3.653; H -0.735 1.609 -2.997"}], "run_times": ["a search by a learned potential (OrbMol-v2, with a cheap continuum), with single points by B3LYP-D4 in C-PCM water in PySCF, 3 runs (3 to 16 atoms): 18 to 122 s each on 8 vCPUs (AMD EPYC).", "relaxation of the likeliest forms by B3LYP-D4 in C-PCM water, in PySCF, 2 runs (13 to 16 atoms): 123 to 324 s each on 8 vCPUs (AMD EPYC, Intel Xeon).", "a search by a learned potential (OrbMol-v2, with a cheap continuum), with single points and forces by B3LYP-D4 in C-PCM water in PySCF, 2 runs (13 to 16 atoms): 92 to 93 s each on 8 vCPUs (Intel Xeon).", "relaxation of the likeliest forms by B3LYP-D4 in C-PCM water, in PySCF, 3 runs (3 to 10 atoms): 17 to 93 s each on 4 vCPUs (AMD EPYC, Intel Xeon).", "vibrations by B3LYP-D4 in C-PCM water, in PySCF, 3 runs (2 to 7 atoms): 5 to 75 s each on 4 vCPUs (AMD EPYC, Intel Xeon).", "def2-TZVPD single points in PySCF, in four functionals in SMD water, and in ωB97M-V also in C-PCM and a vacuum, 8 runs (2 to 13 atoms): 5 to 281 s each on 4 vCPUs (AMD EPYC, Intel Xeon).", "vibrations by B3LYP-D4 in C-PCM water, in PySCF (13 atoms): 119 s on 16 vCPUs (AMD EPYC).", "a search of outer waters by a learned potential (OrbMol-v2, with a cheap continuum), 2 runs (43 to 49 atoms): 579 to 670 s each on 32 vCPUs (AMD EPYC, Intel Xeon).", "relaxation with outer waters by B3LYP-D4 in C-PCM water, in PySCF, 2 runs (43 to 49 atoms): 888 to 905 s each on 16 vCPUs (AMD EPYC, Intel Xeon).", "vibrations with outer waters by B3LYP-D4 in C-PCM water, in PySCF, 3 runs (43 to 49 atoms): 1,338 to 1,749 s each on 32 vCPUs (AMD EPYC).", "def2-TZVPD single points in PySCF, in three functionals in SMD water, 2 runs (43 to 49 atoms): 587 to 941 s each on 16 vCPUs (AMD EPYC, Intel Xeon).", "a search for forms with more bound waters by a learned potential (OrbMol-v2, with a cheap continuum), with single points by B3LYP-D4 in C-PCM water in PySCF (10 atoms): 32 s on 8 vCPUs (AMD EPYC).", "relaxation by B3LYP-D4 in C-PCM water, in PySCF (2 atoms): 17 s on 4 vCPUs (AMD EPYC)."]}